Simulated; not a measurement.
{"formula": "WP4O12", "space_group": "C2/m", "property": "orbital make-up of the electronic states", "method": {"name": "r²SCAN+U (U = 3 eV on W), with Löwdin's projections of the states", "program": "our DFT code", "known_error": "In our tests on eleven compounds of Cr to Ni, VASP's U, which acts on other orbitals than our DFT code's, gave the d states 1 to 9 points more of the valence edge, in one made the lowest empty state another band's, and moved the d states' centre up by up to 0.4 eV and the anion's p down by up to 0.6 in the five where those were compared, while another choice of orbitals often changes a share by 10 to 60% of itself."}, "notes": ["Our DFT code projects the states on free atoms' orbitals, made orthogonal by Löwdin's method, and our own script averages over energy, so counts and shares are approximate.", "A shell's centre is the mean energy of the middle 80% of its filled states, over all its element's atoms, and its marks are the means around their 10% and 90% points. Its count includes its share of the bonds, so a formally empty shell has one too.", "Energies are from the valence-band top, and states are counted down to −12 eV. A shell may have gaps between its marks, so its centre is a mean and needn't be a level. Weight in a distant band can pull a mark far out, and the centre too.", "The U lowers the filled states of the shell that it acts on and raises the empty ones, so these figures depend on its size.", "The shares of the highest filled and the lowest empty state are means over any states that are degenerate with them. Those within 0.3 eV can differ, since a flatter band nearby can outweigh that state.", "The rest of the states lies in shells that aren't named, such as most elements' outer s, or in no orbital, as between the atoms. Most metals' empty p shells aren't projected on, so their neighbours' counts and shares take in part of that weight.", "These states are calculated without spin–orbit coupling, which would split W 5d.", "The remaining notes are on the crystal's structure and ground state.", "The gap in r²SCAN+U may be too narrow, but a U on Mo or W can also open a gap in a crystal that is really a metal.", "The magnetic orders were compared without spin–orbit coupling, which is strong on W, and can change which is lowest.", "r²SCAN+U can choose the wrong magnetic order, or give one to a crystal that really has none."], "caution": "Some of these results are doubtful; see the notes after them.", "values": {"filled_shells": {"W 5d": {"electrons_per_atom": 3.5, "centre_eV": -3.86, "lower_mark_eV": -8.4, "upper_mark_eV": -0.1}, "P 3p": {"electrons_per_atom": 1.0, "centre_eV": -6.77, "lower_mark_eV": -10.1, "upper_mark_eV": -2.2}, "O 2p": {"electrons_per_atom": 4.8, "centre_eV": -4.5, "lower_mark_eV": -8.4, "upper_mark_eV": -1.6}}, "shares_within_0.3_eV_of_the_valence_band_top_percent": {"W 5d": 56, "O 2p": 38, "P 3p": 1, "the rest": 4}, "shares_within_0.3_eV_of_the_conduction_band_bottom_percent": {"W 5d": 73, "O 2p": 20, "P 3p": 3, "the rest": 4}, "shares_of_the_highest_filled_state_percent": {"W 5d": 56, "O 2p": 39, "P 3p": 1, "the rest": 4}, "shares_of_the_lowest_empty_state_percent": {"W 5d": 73, "O 2p": 20, "P 3p": 4, "the rest": 4}}, "structure": {"cell": {"a": 17.366, "b": 12.775, "c": 5.313, "beta": 104.69}, "sites": [["W", "4e", 0.25, 0.25, 0], ["P", "8j", 0.0801, 0.2268, 0.165], ["P", "8j", 0.1921, 0.3819, 0.4607], ["O", "4g", 0, 0.2805, 0], ["O", "4i", 0.3305, 0, 0.6098], ["O", "8j", 0.0714, 0.1331, 0.3071], ["O", "8j", 0.1096, 0.3279, 0.3587], ["O", "8j", 0.136, 0.2273, -0.018], ["O", "8j", 0.2189, 0.3742, 0.7535], ["O", "8j", 0.2514, 0.3455, 0.3189]], "relaxed_in": "r²SCAN+U (U = 3 eV on W)", "starting_structure": "a calculated one from the Materials Project"}, "ground_state": {"method": "r²SCAN+U", "program": "our DFT code", "energy_above_hull_meV_per_atom": 46, "magnetic_order": "antiferromagnetic"}, "notes_on_the_results": {"notes": ["What a shell has below the lowest energy that is counted, as in the 2s bands of N, O and F, is left out, so its count can be short. That limit may run through a band here, so the marks and centres of P 3p may depend on it.", "The remaining notes are on the crystal's structure and ground state.", "The crystal's relaxation moved far from the starting structure.", "Another structure of this formula, one from the Materials Project in space group C2/c, lies 36 meV per atom below the crystal.", "The electrons with a U may settle in several states, and this is the lowest that a search found in this cell."]}, "run_times": {"this_property": ["Our DFT code, r²SCAN+U single point with density of states (68 atoms, 3×3×3 k-mesh, 6×6×6 k-mesh for the density of states, spin-polarised): 5.2 min on 16 vCPUs (AMD EPYC)."]}}